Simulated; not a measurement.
{"formula": "Zr5Pb3Sb", "space_group": "P6_3/mcm", "property": "Mössbauer parameters", "of": {"nucleus": "121Sb"}, "method": {"name": "r²SCAN", "program": "dft", "known_error": "In our tests its isomer shifts missed 16 measured ones by 0.5 mm/s on average, and its quadrupole couplings missed 83 measured ones of various elements, three of them Sb's, by 10% in the median."}, "notes": ["The parameters are for atoms at rest. Velocities are for the γ ray of 37.13 keV. The coupling is eQVzz, for the ground level's tabulated quadrupole moment Q of −543 mb (Stone, IAEA, INDC(NDS)-0833, 2021).", "The isomer shift is against InSb, from the density at the nucleus by a straight line that is fitted to the measured shifts of 16 sites. In our tests that line put InSb itself at +0.47 mm/s, and not at zero. How well it ranks similar crystals hasn't been tested.", "Spin–orbit coupling is left out, which can move the gradients at and beside Pb and Sb. In our tests it moved some heavy elements' by next to nothing, and Bi's in Bi₂Se₃ by over half."], "structure": {"cell": {"a": 8.908, "c": 6.055}, "sites": [["Zr", "4d", "1/3", "2/3", 0], ["Zr", "6g", 0.2775, 0, 0.25], ["Pb", "6g", 0.6117, 0, 0.25], ["Sb", "2b", 0, 0, 0]], "relaxed_in": "r²SCAN", "starting_structure": "a calculated one from the Open Quantum Materials Database"}, "values": {"sites": {"Sb": {"isomer_shift_mm_per_s": 1.04, "quadrupole_coupling_mm_per_s": -10.5, "Vzz_1e21_V_per_m2": 24.0, "asymmetry": 0, "Vzz_axis": "along c (towards a neighbouring Sb)"}}}, "ground_state": {"method": "r²SCAN", "program": "dft", "energy_above_hull_meV_per_atom": 0, "magnetic_order": "none"}, "notes_on_the_results": {"notes": ["By Löwdin's projections, Sb's valence shell holds 1.50 s and 3.57 p electrons, of which the p orbital along the axis of Vzz holds 1.04 electrons, and the two across it 1.26 each on average. These counts move charge from anions to cations, so they compare only between sites with like neighbours, and to about 0.03 electron. In our tests such counts followed large changes of a gradient, but not always those of about 10%. In a few test crystals an s electron was worth about −19 mm/s of shift, and a p electron +1."]}, "run_times": {"this_property": ["r²SCAN single point with electric field gradients, 2 runs (18 atoms): 10 s (288 k-points) and 14 s (539 k-points) on 16 vCPUs (AMD EPYC).", "r²SCAN single point (18 atoms, 288 k-points): 20 s on 16 vCPUs (AMD EPYC).", "Together these used 12 vCPU-minutes."]}}